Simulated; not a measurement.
{"material": "AlN, as a (0001) film at +1% biaxial strain", "series": ["AlN, in a cell of 48 formula units, as a film: the strain changes", "Wurtzites, in a cell of 48 formula units, as a film at +1% strain: the host changes"], "method": "Plane-wave PAW DFT in our DFT code, with static nuclei, in a neutral periodic cell of 48 formula units, Al48N48. Structures were searched with the learned potential PET-MAD, which also proposed the steps, and relaxed on r²SCAN+rVV10's forces at the k-point (¼, ¼, ¼). Values in r²SCAN, PBEsol and LDA are each relaxed again in that functional, on its own lattice, and HSE06's are single points on the r²SCAN+rVV10 structures. Energies, gaps and charges are taken on four k-points that include Γ, after a search for lower electronic states, which also tries spin in the main method, and in the others if the gap is narrow. A gap is between the last filled and the first empty level there, a defect's included. The smooth cutoff is centred at 570 eV, or 510 eV in HSE06. The film is a bulk cell with no surfaces, whose plane is held at this strain from the same composition's stress-free wurtzite phase (positive is tensile). Its height is free. The RPA (with screening to 400 eV) is a single point on r²SCAN's orbitals, with the r²SCAN+rVV10 structures folded back to their small cells (8×8×5 k-points for 4 atoms). Coordinations are Hoppe's effective ones, with their weighted bond lengths. Uniform reversal is a climbing elastic band on which the columns of atoms along c are held in step. The atoms are otherwise free. A barrier is its top over the starting state. That top wasn't tested for a second unstable direction, so a lower way may lie beside it. The polarisation is half the charge that a reversal moves along c, by Berry phases. Those phases, and the images' and the reversed state's energies, are at (¼, ¼, ¼). The steepest slope is the field along c at which the band's own path would run downhill throughout. Nothing is relaxed in a field, so it only estimates the intrinsic coercive field. Real films switch by nuclei and moving walls, at lower fields. The free path holds no atoms, and its barrier depends on the cell's size. It was searched with PET-MAD, on which its way between the saddles rests. The other methods have only the saddle that is highest in the main one.", "known_errors": ["The checks against measurements give mean differences, for r²SCAN+rVV10 unless another method is named. Our marks were set beforehand. A value's is in brackets, and changes between compositions or stresses have to be within 50% of their size, with 80% going the right way.", "The polarisation, against the remanent one of AlScN, AlBN, AlYN, AlGdN, GaScN and ZnMgO films: 7% off on 15 values (mark 10%); the changes are 37% off; 6 of 6 go the right way. This met our marks.", "The steepest slope of a uniform reversal's energy against its polarisation, in stress-free cells, against alloy films' coercive fields: 4.0 times as large on 9 values (mark 50%). This missed our marks. In clamped AlScN it's 6 times. Films switch by nuclei and moving walls.", "That slope's relative changes, against those of coercive fields: the changes are 39% off; 12 of 14 go the right way. This met our marks.", "Barriers have no measured values. Other dopants weren't checked, nor the effects of vacancies.", "VASP's r²SCAN+rVV10 differs by 1% on 6 barriers (of 228 meV per formula unit on average).", "In undoped crystals, on 24 barriers (of 409 meV per formula unit on average), the differences from the RPA are 3% for r²SCAN+rVV10, 4% for r²SCAN, 8% for PBEsol, 4% for LDA and 2% for HSE06.", "The free path is searched twice, the second time harder, and the lower sound one is kept. ", "Our DFT code warns that the Berry phases' mesh is coarse, but 2×2×4 k-points changed 7 polarisations by 0.2% at most.", "Another quasi-random arrangement of the dopants changed 12 uniform barriers by 4% on average, and 19 meV per formula unit at most."], "starting_state": {"r²SCAN+rVV10": {"a_A": 3.135, "c_A": 4.944, "c_over_a": 1.577, "mean_u": 0.3844, "least_and_most_buckling_of_a_column_A": [0.57, 0.57], "volume_per_cation_site_A3": 21.04, "by_element": {"Al": {"coordination": 4.0, "bond_A": 1.899, "bader_charge_e": 2.5}, "N": {"coordination": 4.0, "bond_A": 1.899, "bader_charge_e": -2.5}}, "mean_stress_in_the_plane_GPa": 4.7}, "gap_eV": {"r²SCAN+rVV10": 4.68, "HSE06": 5.41}}, "uniform_reversal": {"by the layered hexagonal structure": {"motion": "Each buckled layer flattens, and buckles the other way.", "barrier_meV_per_formula_unit": {"r²SCAN+rVV10": 356.3, "r²SCAN": 363.1, "PBEsol": 321.0, "LDA": 325.9, "HSE06": 353.6, "RPA@r²SCAN": 359.3}, "polarisation_uC_per_cm2": {"r²SCAN+rVV10": 130.3, "r²SCAN": 130.0, "PBEsol": 128.9, "LDA": 131.0}, "steepest_slope_as_a_field_there_and_back_MV_per_cm": {"r²SCAN+rVV10": [35.4, 35.5], "r²SCAN": [36.0, 35.9], "PBEsol": [31.6, 31.7], "LDA": [32.7, 32.5]}, "reversed_state's_energy_meV_per_formula_unit": {"r²SCAN+rVV10": 0.0, "r²SCAN": 0.0, "PBEsol": 0.0, "LDA": 0.0}, "r²SCAN+rVV10": {"anions'_mean_travel_against_the_cations_A": 1.143, "effective_charge_of_an_anion_over_that_travel_e": -2.99, "images": {"charge_switched_uC_per_cm2": [0.0, 8.7, 21.0, 38.3, 61.7, 92.3, 130.3, 168.2, 198.9, 222.3, 239.5, 251.8, 260.5], "energy_meV_per_formula_unit": [0.0, 20.9, 75.6, 153.8, 242.4, 321.3, 356.6, 321.3, 242.0, 153.7, 75.6, 20.9, 0.0], "largest_force_left_eV_per_A": 0.05}}, "top": {"r²SCAN+rVV10": {"a_A": 3.135, "c_A": 4.338, "c_over_a": 1.384, "mean_u": 0.5, "least_and_most_buckling_of_a_column_A": [0.0, 0.0], "volume_per_cation_site_A3": 18.46, "by_element": {"Al": {"coordination": 3.8, "bond_A": 1.848, "bader_charge_e": 2.53}, "N": {"coordination": 3.8, "bond_A": 1.848, "bader_charge_e": -2.53}}, "mean_stress_in_the_plane_GPa": -28.0}, "gap_eV": {"r²SCAN+rVV10": 4.27, "HSE06": 4.97}}}}, "lowest_free_path_found": {"search": "PET-MAD relaxed 10 paths, towards 1 reversed state. The one that was kept, by its r²SCAN+rVV10 top, began as the route by the layered hexagonal structure, taken by single columns. It has 21 high summits in PET-MAD, of which r²SCAN+rVV10 refined 1.", "barrier_meV_per_formula_unit": {"r²SCAN+rVV10": 91.8, "r²SCAN": 88.4, "PBEsol": 89.2, "LDA": 92.5, "HSE06": 89.1}, "r²SCAN+rVV10": {"barrier_eV_per_cell": 4.41, "barrier_over_the_lowest_uniform_one": 0.26, "columns_at_the_top": {"under a fifth of the way": 18, "on their way": 1, "over four fifths of the way": 5}}, "top": {"r²SCAN+rVV10": {"a_A": 3.135, "c_A": 5.006, "c_over_a": 1.597, "mean_u": 0.4366, "least_and_most_buckling_of_a_column_A": [-0.59, 0.61], "volume_per_cation_site_A3": 21.3, "by_element": {"Al": {"coordination": 3.9, "bond_A": 1.89, "bader_charge_e": 2.5}, "N": {"coordination": 3.9, "bond_A": 1.89, "bader_charge_e": -2.5}}, "mean_stress_in_the_plane_GPa": 2.7}, "gap_eV": {"r²SCAN+rVV10": 4.3, "HSE06": 5.02}}}, "changes": {"from": "AlN, as a (0001) film at 0% biaxial strain", "the barrier to uniform reversal by the layered hexagonal structure, in meV per formula unit": {"r²SCAN+rVV10": -78.6, "r²SCAN": -77.2, "PBEsol": -76.0, "LDA": -79.4, "HSE06": -77.5, "RPA@r²SCAN": -76.5, "methods_agree_on_the_sign": "yes"}, "the barrier on the lowest free path found, in meV per formula unit": {"r²SCAN+rVV10": -4.1, "r²SCAN": -3.8, "PBEsol": -4.4, "LDA": -4.8, "HSE06": -3.9, "methods_agree_on_the_sign": "yes"}, "the polarisation that reverses by the layered hexagonal structure, in μC/cm²": {"r²SCAN+rVV10": -4.6, "r²SCAN": -4.7, "PBEsol": -4.9, "LDA": -5.0, "methods_agree_on_the_sign": "yes"}}, "r²SCAN+rVV10_structure_at_the_top_by_the_layered_hexagonal_structure": {"cell_A": [[9.404, 0.0, 0.0], [0.0, 10.859, 0.0], [0.0, 0.0, 8.677]], "fractional_positions": {"Al": "0.0000 0.0000 0.9711; 0.1667 0.2500 0.9711; 0.0000 0.1667 0.2211; 0.1667 0.4167 0.2211; 0.0000 0.0000 0.4711; 0.1667 0.2500 0.4711; 0.0000 0.1667 0.7211; 0.1667 0.4167 0.7211; 0.0000 0.5000 0.9711; 0.1667 0.7500 0.9711; 0.0000 0.6667 0.2211; 0.1667 0.9167 0.2211; 0.0000 0.5000 0.4711; 0.1667 0.7500 0.4711; 0.0000 0.6667 0.7211; 0.1667 0.9167 0.7211; 0.3333 0.0000 0.9711; 0.5000 0.2500 0.9711; 0.3333 0.1667 0.2211; 0.5000 0.4167 0.2211; 0.3333 0.0000 0.4711; 0.5000 0.2500 0.4711; 0.3333 0.1667 0.7211; 0.5000 0.4167 0.7211; 0.3333 0.5000 0.9711; 0.5000 0.7500 0.9711; 0.3333 0.6667 0.2211; 0.5000 0.9167 0.2211; 0.3333 0.5000 0.4711; 0.5000 0.7500 0.4711; 0.3333 0.6667 0.7211; 0.5000 0.9167 0.7211; 0.6667 0.0000 0.9711; 0.8333 0.2500 0.9711; 0.6667 0.1667 0.2211; 0.8333 0.4167 0.2211; 0.6667 0.0000 0.4711; 0.8333 0.2500 0.4711; 0.6667 0.1667 0.7211; 0.8333 0.4167 0.7211; 0.6667 0.5000 0.9711; 0.8333 0.7500 0.9711; 0.6667 0.6667 0.2211; 0.8333 0.9167 0.2211; 0.6667 0.5000 0.4711; 0.8333 0.7500 0.4711; 0.6667 0.6667 0.7211; 0.8333 0.9167 0.7211", "N": "0.0000 0.0000 0.2211; 0.1667 0.2500 0.2211; 0.0000 0.1667 0.4711; 0.1667 0.4167 0.4711; 0.0000 0.0000 0.7211; 0.1667 0.2500 0.7211; 0.0000 0.1667 0.9711; 0.1667 0.4167 0.9711; 0.0000 0.5000 0.2211; 0.1667 0.7500 0.2211; 0.0000 0.6667 0.4711; 0.1667 0.9167 0.4711; 0.0000 0.5000 0.7211; 0.1667 0.7500 0.7211; 0.0000 0.6667 0.9711; 0.1667 0.9167 0.9711; 0.3333 0.0000 0.2211; 0.5000 0.2500 0.2211; 0.3333 0.1667 0.4711; 0.5000 0.4167 0.4711; 0.3333 0.0000 0.7211; 0.5000 0.2500 0.7211; 0.3333 0.1667 0.9711; 0.5000 0.4167 0.9711; 0.3333 0.5000 0.2211; 0.5000 0.7500 0.2211; 0.3333 0.6667 0.4711; 0.5000 0.9167 0.4711; 0.3333 0.5000 0.7211; 0.5000 0.7500 0.7211; 0.3333 0.6667 0.9711; 0.5000 0.9167 0.9711; 0.6667 0.0000 0.2211; 0.8333 0.2500 0.2211; 0.6667 0.1667 0.4711; 0.8333 0.4167 0.4711; 0.6667 0.0000 0.7211; 0.8333 0.2500 0.7211; 0.6667 0.1667 0.9711; 0.8333 0.4167 0.9711; 0.6667 0.5000 0.2211; 0.8333 0.7500 0.2211; 0.6667 0.6667 0.4711; 0.8333 0.9167 0.4711; 0.6667 0.5000 0.7211; 0.8333 0.7500 0.7211; 0.6667 0.6667 0.9711; 0.8333 0.9167 0.9711"}}, "run_times": ["one route's r²SCAN+rVV10 relaxations and elastic bands in our DFT code, with starts and steps from PET-MAD (96 atoms): 611 s on 4 vCPUs (AMD EPYC).", "a search for paths with PET-MAD, and its r²SCAN+rVV10 saddles in our DFT code (96 atoms): 2,563 s on 8 vCPUs (AMD EPYC).", "a search for paths with PET-MAD, and its r²SCAN+rVV10 saddles in our DFT code (96 atoms): 5,018 s on 16 vCPUs (AMD EPYC).", "r²SCAN+rVV10 single points in our DFT code, with a search for lower electronic states and Bader charges (96 atoms): 152 s on 8 vCPUs (AMD EPYC).", "the phases, bands and saddle relaxed again in r²SCAN, in our DFT code, with steps from PET-MAD (96 atoms): 338 s on 4 vCPUs (AMD EPYC).", "r²SCAN single points in our DFT code, with a search for lower electronic states (96 atoms): 33 s on 8 vCPUs (AMD EPYC).", "the phases, bands and saddle relaxed again in PBEsol, in our DFT code, with steps from PET-MAD (96 atoms): 208 s on 4 vCPUs (AMD EPYC).", "PBEsol single points in our DFT code, with a search for lower electronic states (96 atoms): 25 s on 8 vCPUs (AMD EPYC).", "the phases, bands and saddle relaxed again in LDA, in our DFT code, with steps from PET-MAD (96 atoms): 210 s on 4 vCPUs (AMD EPYC).", "LDA single points in our DFT code, with a search for lower electronic states (96 atoms): 21 s on 8 vCPUs (AMD EPYC).", "HSE06 single points in our DFT code, with a search for lower electronic states (96 atoms): 25 s on one H200.", "single point with r²SCAN, then the RPA, in our DFT code, 3 runs (4 atoms): 11 to 13 s each on one H200.", "r²SCAN+rVV10 single points in our DFT code, with a search for lower electronic states and Berry phases (96 atoms): 87 s on 8 vCPUs (AMD EPYC).", "r²SCAN single points in our DFT code, with a search for lower electronic states and Berry phases (96 atoms): 76 s on 8 vCPUs (AMD EPYC).", "PBEsol single points in our DFT code, with a search for lower electronic states and Berry phases (96 atoms): 49 s on 8 vCPUs (AMD EPYC).", "LDA single points in our DFT code, with a search for lower electronic states and Berry phases (96 atoms): 36 s on 8 vCPUs (AMD EPYC)."]}